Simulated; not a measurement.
{"formula": "LaNi2SnN", "space_group": "Cmcm", "property": "orbital make-up of the electronic states", "method": {"name": "r²SCAN, with Löwdin's projections of the states", "program": "our DFT code", "known_error": "In our tests on 61 crystals, our DFT code and VASP agreed within 0.05 eV on a centre and 1 point on a share nine times in ten, but another choice of orbitals often changes a share by 10 to 60% of itself, and typically moves a centre by 0.1 eV, or by 0.3 for an early metal's d and 0.7 for a metal's p."}, "notes": ["Our DFT code projects the states on free atoms' orbitals, made orthogonal by Löwdin's method, and our own script averages over energy, so counts and shares are approximate.", "A shell's centre is the mean energy of the middle 80% of its filled states, over all its element's atoms, and its marks are the means around their 10% and 90% points. Its count includes its share of the bonds, so a formally empty shell has one too.", "What a shell has below the lowest energy that is counted, as in the 2s bands of N, O and F, is left out, so its count can be short.", "Energies are from the Fermi level, and states are counted down to −12 eV, or −17 for Sn 5s. A shell may have gaps between its marks, so its centre is a mean and needn't be a level. Weight in a distant band can pull a mark far out, and the centre too.", "Densities of states are of both spins, and are converged to about 5%, except beside narrow peaks and in dips. Those at the Fermi level are averaged over about 0.1 eV, so beside a steep edge they take in its tail.", "The rest of the states lies in shells that aren't named, such as most elements' outer s, or in no orbital, as between the atoms. Most metals' empty p shells aren't projected on, so their neighbours' counts and shares take in part of that weight.", "The d shell of La is wide enough to take in part of the neighbours' states, so its weight in the filled states and at the Fermi level can be too high.", "The f shell of La is empty in the free atom, so its count is mixed in from other states, and its weight in the filled states and at the Fermi level depends much on the projection.", "These states are calculated without spin–orbit coupling, which would split Sn 5p."], "structure": {"cell": {"a": 3.737, "b": 12.169, "c": 7.192}, "sites": [["La", "4c", 0, 0.4665, 0.25], ["Ni", "8f", 0, 0.1513, 0.0494], ["Sn", "4c", 0, 0.7346, 0.25], ["N", "4a", 0, 0, 0]], "relaxed_in": "r²SCAN", "starting_structure": "a calculated one from the Alexandria database"}, "values": {"filled_shells": {"La 5d": {"electrons_per_atom": 1.9, "centre_eV": -2.74, "lower_mark_eV": -6.3, "upper_mark_eV": -0.5}, "La 4f": {"electrons_per_atom": 0.2, "centre_eV": -1.97, "lower_mark_eV": -4.7, "upper_mark_eV": -0.2}, "Ni 3d": {"electrons_per_atom": 8.8, "centre_eV": -1.89, "lower_mark_eV": -3.6, "upper_mark_eV": -0.7}, "Sn 5s": {"electrons_per_atom": 1.4, "centre_eV": -8.02, "lower_mark_eV": -9.3, "upper_mark_eV": -4.1}, "Sn 5p": {"electrons_per_atom": 2.9, "centre_eV": -3.12, "lower_mark_eV": -5.1, "upper_mark_eV": -1.0}, "N 2p": {"electrons_per_atom": 4.1, "centre_eV": -3.66, "lower_mark_eV": -5.4, "upper_mark_eV": -0.7}}, "states_at_the_fermi_level_per_eV_per_atom": 0.55, "mean_states_per_eV_per_atom_in_ranges_from_the_fermi_level": {"−1.5 to 0 eV": 1.08, "−0.3 to 0 eV": 0.78, "0 to 0.3 eV": 0.45, "0 to 1.5 eV": 0.42}, "shares_at_the_fermi_level_percent": {"Ni 3d": 50, "Sn 5p": 15, "N 2p": 13, "La 5d": 13, "La 4f": 3, "Sn 5s": 1, "the rest": 5}, "states_at_the_fermi_level_per_eV_per_atom_of_its_element": {"La 5d": 0.35, "La 4f": 0.087, "Ni 3d": 0.69, "Sn 5s": 0.03, "Sn 5p": 0.42, "N 2p": 0.36}}, "ground_state": {"method": "r²SCAN", "program": "our DFT code", "energy_above_hull_meV_per_atom": 94, "magnetic_order": "none"}, "notes_on_the_results": {"notes": ["Within 1.5 eV of the Fermi level the density of states, per eV and atom and averaged over about 0.1 eV, is highest (2.04) at −1.35 eV. It stays above half of that from −2.33 to −0.88 eV, which reaches beyond those 1.5 eV. Within 1.5 eV of the Fermi level it is lowest (0.32) at the upper end of that range."]}, "run_times": {"this_property": ["Our DFT code, r²SCAN single point with density of states (10 atoms, 500 k-points, 2,916-point k-mesh for the density of states): 66 s on 16 vCPUs (Intel Xeon)."]}}